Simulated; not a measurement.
{"material": "amorphous Al₃₂P₂₃Si₂₃B₂₂ oxide", "nominal_atomic_percent": {"Al": 11.25, "B": 7.73, "O": 64.85, "P": 8.08, "Si": 8.08}, "how_its_cells_were_made": "The learned potential PET-MAD-S 1.6 cooled 6 melts of about 100 atoms (starting temperature 3400 to 4400 K) at 93 to 120 K/ps, with its pressure corrected to DFT's, to 45% of their starting temperature, and then to 300 K in a few ps. VASP, in r²SCAN+rVV10 without spin, then relaxed each glass's atoms and volume at 0 K. Springs kept the hot anions from pairing. So fast a quench leaves more disorder than a real glass has, and the composition may really crystallise or unmix.", "caution": "Some of these results are doubtful; see the notes after them.", "cell": "Number 2 of 6. One cell's values scatter about the glass's.", "atoms_in_the_cell": {"Al": 11, "B": 7, "O": 63, "P": 8, "Si": 8}, "structure": {"method": "A learned potential's quench, last relaxed in r²SCAN+rVV10 by our DFT code.", "cubic_cell_side_angstrom": 10.966, "positions_angstrom": {"Al": [[4.16, 10.6, 0.58], [8.72, 6.94, 9.51], [7.25, 2.58, 3.3], [0.56, 6.73, 0.54], [5.69, 9.43, 2.59], [6.74, 5.64, 7.34], [4.5, 4.48, 10.12], [10.18, 3.14, 6.55], [10.93, 0.29, 9.72], [6.71, 10.86, 10.61], [2.35, 8.09, 5.02]], "B": [[4.09, 6.13, 6.28], [0.9, 3.42, 2.84], [8.56, 10.93, 8.77], [4.13, 10.39, 5.48], [1.93, 4.21, 0.62], [10.97, 7.74, 5.6], [10.44, 8.5, 9.37]], "O": [[9.7, 7.92, 6.03], [0.2, 4.53, 3.27], [2.56, 10.15, 10.78], [4.57, 6.13, 9.54], [5.57, 2.48, 3.69], [10.48, 7.39, 10.21], [4.24, 0.67, 4.98], [3.11, 2.95, 4.78], [5.04, 5.62, 6.9], [5.83, 8.05, 10.77], [9.24, 10.26, 5.17], [1.03, 5.13, 0.18], [4.97, 10.58, 9.98], [5.76, 10.69, 1.36], [2.09, 7.65, 0.82], [6.93, 6.86, 8.64], [3.38, 9.44, 5.0], [9.28, 10.58, 7.62], [0.9, 1.09, 8.51], [9.23, 0.6, 9.77], [3.07, 2.2, 7.64], [1.51, 9.79, 2.04], [8.99, 5.93, 3.83], [7.35, 4.14, 8.04], [5.11, 10.07, 6.53], [6.01, 4.13, 0.06], [2.33, 7.76, 3.29], [9.48, 4.63, 5.94], [6.72, 8.08, 2.08], [5.22, 1.01, 8.06], [0.33, 6.75, 4.68], [7.73, 3.87, 4.35], [6.62, 1.69, 10.73], [7.8, 9.49, 0.27], [4.83, 8.62, 8.44], [8.32, 3.46, 10.31], [0.88, 2.31, 3.68], [5.15, 2.78, 6.34], [0.56, 0.63, 0.45], [3.94, 9.08, 1.89], [9.33, 8.29, 8.48], [9.25, 5.37, 9.04], [4.86, 3.43, 8.73], [1.69, 0.9, 5.92], [10.69, 6.87, 2.05], [7.26, 10.59, 8.93], [8.04, 6.99, 0.19], [3.0, 0.78, 1.48], [3.07, 10.57, 7.9], [3.15, 6.64, 5.65], [0.86, 3.31, 6.17], [7.6, 3.03, 1.65], [9.62, 3.06, 8.22], [3.13, 4.02, 0.03], [9.41, 1.77, 5.79], [0.23, 9.55, 9.47], [1.62, 3.38, 1.7], [7.4, 5.92, 5.75], [7.21, 0.52, 5.82], [6.12, 9.62, 4.24], [1.01, 8.51, 6.02], [7.43, 8.92, 6.55], [8.26, 1.16, 3.68]], "P": [[4.59, 2.35, 7.73], [2.47, 8.51, 2.0], [8.4, 5.07, 4.97], [7.17, 8.15, 0.62], [7.05, 3.04, 0.23], [1.83, 10.94, 0.91], [8.62, 0.69, 5.1], [8.63, 3.99, 8.86]], "Si": [[5.46, 7.42, 9.3], [4.64, 10.32, 8.34], [6.55, 9.97, 5.73], [4.55, 2.24, 4.86], [1.62, 2.35, 5.13], [9.04, 9.22, 6.76], [10.59, 6.03, 3.39], [2.08, 0.85, 7.51]]}}, "density": {"method": "The volume that VASP's r²SCAN+rVV10 gave after the learned potential's quench.", "known_error": "It was 4% from the measured density (root mean square) in 45 oxide glasses and dense films.", "g_per_cm3": 2.33}, "thermal_conductivity": {"method": "Calculated by the harmonic theory of Allen and Feldman, in r²SCAN+rVV10 without spin, by our plane-wave PAW DFT code. That relaxed the cell's atoms again at its volume, to 0.003 eV/Å, and found its force constants by perturbation theory, at 500 eV and Γ. They were interpolated to 4×4×4 wavevectors, with the long-ranged forces of the Born charges. A mode's diffusivity sums its couplings to the others by the heat flux, and we gave that sum's delta function a Gaussian's standard deviation of 1.7 meV, which is four spacings of the lower half of the modes. The modes have Bose–Einstein statistics, and the structure is frozen at every temperature. Anharmonicity, the long free paths of sound waves, any electrons' heat and a film's interfaces are left out.", "known_error": "It usually reads low, and it failed its check on films. For about 55 bulk oxide glasses at room temperature, it gave a median 0.8 of the measured value, and 0.65 to 1.1 for eight in ten. About a quarter of those were measured as diffusivities, which we multiplied by our own heat capacities. For 19 oxide and nitride films the median was 0.8 too, but that range was 0.5 to 1.6, and it predicted the changes between one laboratory's films no better than assuming none. In–Zn and In–Ga–Zn oxides read 0.45 to 0.75, and no oxide of Hf or Zr could be checked. Other temperatures are nearly unchecked, and the cold values can be much lower still, as Si₃N₄'s was at 100 K.", "at_300_k_w_per_m_k": 0.688, "along_x_y_and_z_at_300_k_w_per_m_k": [0.693, 0.6, 0.773], "by_temperature_w_per_m_k": {"100 K": 0.337, "150 K": 0.468, "200 K": 0.564, "250 K": 0.635, "300 K": 0.688, "400 K": 0.762, "500 K": 0.809, "600 K": 0.84}}, "dielectric_response": {"method": "Perturbation theory in r²SCAN+rVV10 by our DFT code, on a shifted 2×2×2 mesh, with the ions' part from the harmonic modes at Γ. One soft mode can dominate that part in a cell.", "known_error": "These weren't themselves checked against measurements. In 356 oxide cells both constants were a median 2% above those of a method in VASP, whose static constant erred by about 25% against measured oxides. That one was 1.6 to 1.8 times too high for five of nine films with much La or Zr, and only 0.4 to 0.6 of the four highest measured constants, those of Nb₂O₅, SrTa₂O₆, LaLuO₃ and a bismuth borate.", "electronic_dielectric_constant": 2.24, "static_dielectric_constant": 4.71, "mean_born_charges_e": {"Al": 2.79, "B": 2.1, "O": -1.56, "P": 3.38, "Si": 3.25}}, "notes_on_the_results": {"caution": ["In this cell, as last relaxed in r²SCAN+rVV10 by our DFT code, boron has only two neighbours within 2 Å at 1 of 7 sites. The learned potential's fast quench often leaves such atoms, which a real glass needn't have. In r²SCAN+rVV10, cells with them typically have a harmonic mode at 1,800 to 2,100 cm⁻¹, which cells without them lack."]}, "run_times": ["r²SCAN+rVV10 relaxation, perturbation theory with a field and Allen–Feldman sums in our DFT code (97 atoms): 352 s on 16 vCPUs (AMD EPYC)."]}